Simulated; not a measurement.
{"formula": "AuIn3Sn", "space_group": "C2/m", "property": "electric field gradients and quadrupole couplings", "method": {"name": "r²SCAN", "program": "dft", "known_error": "These runs use's own PAW data, which differ from the ground state's."}, "notes": ["The gradients are for atoms at rest. Vzz is the tensor's principal value of largest size. A coupling is the size of eQVzz/h, for the isotope's tabulated quadrupole moment Q (Stone, IAEA, INDC(NDS)-0833, 2021). A site's number counts its element's sites in the structure's order.", "Spin–orbit coupling is left out, which can move the gradients at and beside Au, In and Sn. In our tests it moved some heavy elements' by next to nothing, and Bi's in Bi₂Se₃ by over half.", "The remaining notes are on the crystal's structure and ground state.", "r²SCAN puts grey tin, the reference for Sn, about 0.1 eV per atom too far below white tin, the metal (against the real difference in Mehl et al., arXiv:2010.07168). So a metal's formation energy can be about 0.1 eV too high for each Sn atom, as our fit to measured intermetallics also finds, with a wide scatter. That changes its energy above the hull only where elemental Sn is a competing phase."], "caution": "Some of these results are doubtful; see the notes after them.", "structure": {"cell": {"a": 10.88, "b": 8.909, "c": 6.638, "beta": 127.11}, "sites": [["Au", "4i", 0.2428, 0, 0.358], ["In", "4i", 0.4507, 0, 0.2196], ["In", "8j", 0.2273, 0.303, 0.2488], ["Sn", "4i", 0.0628, 0, 0.8096]], "relaxed_in": "r²SCAN", "starting_structure": "a calculated one from the Alexandria database"}, "values": {"sites": {"Au": {"Vzz_1e21_V_per_m2": 3.58, "asymmetry": 0.2, "Vzz_axis": "at 78° to its shortest bond (to In)", "isotope": "197Au", "quadrupole_coupling_size_MHz": 47.4, "highest_NQR_line_MHz": 23.9}, "In1": {"Vzz_1e21_V_per_m2": -10.2, "asymmetry": 0.92, "isotope": "115In", "quadrupole_coupling_size_MHz": 190, "highest_NQR_line_MHz": 29.4}, "In2": {"Vzz_1e21_V_per_m2": -11.1, "asymmetry": 0.52, "isotope": "115In", "quadrupole_coupling_size_MHz": 208, "highest_NQR_line_MHz": 33.9}, "Sn": {"Vzz_1e21_V_per_m2": -6.55, "asymmetry": 0.41}}}, "ground_state": {"method": "r²SCAN", "program": "dft", "energy_above_hull_meV_per_atom": 123, "magnetic_order": "none"}, "notes_on_the_results": {"notes": ["At Au, a coarser mesh of k-points changes the gradient by 8%.", "By Löwdin's projections in the DFT code, Au's d orbitals hold 9.58 electrons, and dxy + dx²−y² − (dxz + dyz)/2 − dz² is −0.01, with z along the axis of Vzz. These counts move charge from anions to cations, so they compare only between sites with like neighbours, and to about 0.03 electron. A positive imbalance makes Vzz more positive, but uneven p orbitals, which aren't counted, often outweigh it.", "The gradient at Au is less sure than the known error says. Those of linear gold(I) were 11 to 38% too small, and those of square-planar gold(III) up to 1.9 mm/s off, most of all where the measured one is near zero.", "At In1, In2 and Sn, a coarser mesh of k-points may change the gradient by up to a quarter, or by 0.04 × 10²¹ V/m² where it is small.", "Where the asymmetry is near 1, Vzz's sign and axis say little."]}, "run_times": {"this_property": ["r²SCAN single point with electric field gradients (10 atoms, 1,600 k-points): 67 s on 16 vCPUs (Intel Xeon).", "r²SCAN single point with electric field gradients on a coarser k-mesh as a check (10 atoms, 810 k-points): 2.5 min on 4 vCPUs (Intel Xeon).", "r²SCAN single point (10 atoms, 360 k-points): 16 s on 16 vCPUs (AMD EPYC).", "Together these used 32 vCPU-minutes."]}}